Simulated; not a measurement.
{"formula": "ScHfRuRh", "space_group": "F-43m", "property": "Bader charges", "method": {"name": "r²SCAN, with Bader's analysis of the density", "program": "our DFT code", "known_error": "In our tests on over 100 crystals, our DFT code's and VASP's mean charges of an element differed by 0.01 e in the median, and by about 0.3 e at most, in perchlorates, where our DFT code's match a calculation with all the electrons."}, "notes": ["A Bader charge is not an oxidation state: in a salt it's usually smaller, and in an alloy it also counts how the atoms share the space.", "Our own script averages the atoms' charges, and gives any maximum of the density on a bond between two like atoms of a non-metal or metalloid to those atoms.", "Electrons between the atoms, as in an electride, count as an atom's unless the density has a maximum there.", "The values leave out spin–orbit coupling."], "values": {"mean_charges_e": {"Sc": 1.57, "Hf": 1.57, "Ru": -1.54, "Rh": -1.6}, "mean_basin_volumes_Å3": {"Sc": 9.8, "Hf": 13.3, "Ru": 22.0, "Rh": 21.7}}, "structure": {"cell": {"a": 6.438}, "sites": [["Sc", "4a", 0, 0, 0], ["Hf", "4b", 0.5, 0.5, 0.5], ["Ru", "4c", 0.25, 0.25, 0.25], ["Rh", "4d", 0.75, 0.75, 0.75]], "relaxed_in": "r²SCAN", "starting_structure": "a calculated one from the Alexandria database"}, "ground_state": {"method": "r²SCAN", "program": "our DFT code", "energy_above_hull_meV_per_atom": 43, "magnetic_order": "none"}, "run_times": {"this_property": ["Our DFT code, r²SCAN single point with Bader charges (4 atoms, 15×15×15 k-mesh): 31 s on 4 vCPUs (Intel Xeon)."]}}